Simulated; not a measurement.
{"formula": "Tl2HfF6", "space_group": "P-3m1", "property": "refractive index and optical absorption", "method": {"name": "r²SCAN by independent particles, moved to HSE06's gap, without excitons, local fields, phonons or spin–orbit coupling", "program": "dft", "known_error": "In our tests on 54 crystals with direct gaps over 1.2 eV, it missed the refractive index measured below the gap by 3% on average, while Abbe numbers were about a quarter too high, and absorption near the edge was often only half the measured."}, "notes": ["If p, d or f levels of Tl form a band edge, spin–orbit coupling mixes them, which can shrink the spread between polarisations.", "The onsets share the error of HSE06's gap. In our tests on ten halides of Tl or Pb, HSE06 without spin–orbit coupling missed the measured gap by 0.3 eV on average, either way.", "In our tests on five halides of Tl or Pb, HSE06's gap with the coupling was 0.4 to 1.0 eV narrower than the measured one.", "The remaining notes are on the crystal's structure and ground state.", "The gap of a halide in r²SCAN is typically 25 to 35% too narrow, by our tests.", "With spin–orbit coupling a gap in r²SCAN is usually too narrow, so it needn't be nearer the real one than the gap without."], "caution": "Some of these results are doubtful; see the notes after them.", "values": {"refractive_index_at_long_wavelengths": 1.74, "electronic_permittivity": 3.01, "refractive_index_at_589_nm": 1.76, "refractive_index_at_589_nm_by_polarisation": {"across c": 1.77, "along c": 1.74}, "birefringence_at_long_wavelengths": 0.029, "birefringence_at_589_nm": 0.032, "abbe_number": 40, "onset_of_direct_absorption_at_1_per_μm_eV": 6.25, "onset_above_band_gap_eV": 0.21, "onset_of_direct_absorption_at_10_per_μm_eV": 6.42, "direct_absorption_at_589_nm_per_μm": 0, "efficiency_of_an_ideal_solar_cell_0.5_μm_thick_by_direct_absorption_percent": 0.0}, "structure": {"cell": {"a": 6.101, "c": 4.807}, "sites": [["Tl", "2d", "1/3", "2/3", 0.3332], ["Hf", "1a", 0, 0, 0], ["F", "6i", 0.1575, 0.8425, 0.7674]], "relaxed_in": "r²SCAN", "starting_structure": "a calculated one, made by putting other elements into a structure from the Materials Project or the Crystallography Open Database and relaxing it with the learned potential PET-OMat"}, "ground_state": {"method": "r²SCAN", "program": "dft", "energy_above_hull_meV_per_atom": 10, "magnetic_order": "none"}, "notes_on_the_results": {"notes": ["Every transition is moved up by 0.70 eV, which makes the least direct gap 6.25 eV, as in HSE06. The band gap in HSE06 is 6.04 eV, and without phonons nothing is absorbed between the two.", "The transition across r²SCAN's least direct gap, at K, is allowed: its Kane energy 2|p|²/m is 5.25 eV, as a mean over polarisations (7.9 across c and 0.00 along c). That is summed over the 2 transitions within about 0.03 eV of the lowest.", "Some polarisation reaches 1 per μm at 6.25 eV, and at 6.54 eV all of them do, a spread of 0.29 eV. By axis, it is first reached at 6.25 eV across c and 6.54 eV along c.", "Up to 13 eV, the mean ε₂, smoothed by 0.1 eV, has peaks of 4.5 at 7.4 eV, 4.6 at 8.9 eV and 6.4 at 9.8 eV.", "Spin–orbit coupling, which is left out, narrows the least direct gap by 0.26 eV, and may move the onsets by as much.", "The remaining notes are on the crystal's structure and ground state.", "The crystal lies 10 meV per atom above another structure of this formula, one built by analogy with a form of K₂HfF₆, in space group C2/c."]}, "run_times": {"this_property": ["HSE06 single point with band energies (9 atoms, 36 k-points, bands at 4 k-points): 12 s on 16 vCPUs (Intel Xeon).", "r²SCAN single point with independent-particle optics (9 atoms, 150 k-points, 86 bands, k·p interpolation between the k-points): 30 s on 4 vCPUs (Intel Xeon).", "r²SCAN single point with independent-particle optics (9 atoms, 150 k-points, 1 k-point for the optics, 27 empty bands): 9 s on 4 vCPUs (Intel Xeon).", "Together these used 5.8 vCPU-minutes."]}}